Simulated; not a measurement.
{"formula": "Rb4InI5", "space_group": "I4", "property": "refractive index and optical absorption", "method": {"name": "r²SCAN+rVV10 by independent particles, moved to HSE06's gap, without excitons, local fields, phonons or spin–orbit coupling", "program": "dft", "known_error": "In our tests on 54 crystals with direct gaps over 1.2 eV, it missed the refractive index measured below the gap by 3% on average, while Abbe numbers were about a quarter too high, and absorption near the edge was often only half the measured."}, "notes": ["If p, d or f levels of I form a band edge, spin–orbit coupling mixes them, which can shrink the spread between polarisations.", "The onsets share the error of HSE06's gap. In our tests on 31 oxides and halides of Zn, Cd, Ga, In, Ge, Sn or Sb, HSE06's gap was nearly always narrower than the measured one, by 0.55 eV on average.", "Coordinates of k are in the reciprocal axes of the conventional cell.", "The remaining notes are on the crystal's structure and ground state.", "The gap of a halide in r²SCAN+rVV10 is typically 25 to 35% too narrow, by our tests."], "caution": "Some of these results are doubtful; see the notes after them.", "values": {"refractive_index_at_long_wavelengths": 1.85, "electronic_permittivity": 3.44, "refractive_index_at_589_nm": 1.93, "refractive_index_at_589_nm_by_polarisation": {"across c": 1.91, "along c": 1.97}, "birefringence_at_long_wavelengths": 0.026, "birefringence_at_589_nm": 0.053, "abbe_number": 14, "onset_of_direct_absorption_at_1_per_μm_eV": 3.51, "onset_above_band_gap_eV": 0.01, "onset_of_direct_absorption_at_10_per_μm_eV": 3.51, "direct_absorption_at_589_nm_per_μm": 0, "efficiency_of_an_ideal_solar_cell_0.5_μm_thick_by_direct_absorption_percent": 1.2}, "structure": {"cell": {"a": 11.413, "c": 7.242}, "sites": [["Rb", "8c", 0.0978, 0.2989, 0], ["In", "2a", 0, 0, 0.5091], ["I", "2a", 0, 0, 0.0536], ["I", "8c", 0.0972, 0.293, 0.4999]], "relaxed_in": "r²SCAN+rVV10", "starting_structure": "a calculated one from the Alexandria database"}, "ground_state": {"method": "r²SCAN+rVV10", "program": "dft", "energy_above_hull_meV_per_atom": 18, "magnetic_order": "none"}, "notes_on_the_results": {"notes": ["Every transition is moved up by 0.41 eV, which makes the least direct gap 3.51 eV, as in HSE06. That is also its band gap, to within 0.02 eV.", "The transition across r²SCAN+rVV10's least direct gap, at the zone-boundary point k = (0.5, 0.5, 0.5), is allowed: its Kane energy 2|p|²/m is 3.25 eV, as a mean over polarisations (0.00 across c and 9.7 along c).", "Some polarisation reaches 1 per μm at 3.51 eV, and at 4.05 eV all of them do, a spread of 0.54 eV. By axis, it is first reached at 4.05 eV across c and 3.51 eV along c.", "Up to 11 eV, the mean ε₂, smoothed by 0.1 eV, has peaks of 2.2 at 4.6 eV, 5.8 at 5.6 eV, 4.2 at 7.8 eV and 3.7 at 8.9 eV.", "Spin–orbit coupling, which is left out, narrows the least direct gap by 0.10 eV, and may move the onsets by as much."]}, "run_times": {"this_property": ["HSE06 single point with band energies (10 atoms, 3×3×3 k-mesh, bands at 3 k-points): 68 s on 16 vCPUs (Intel Xeon).", "r²SCAN+rVV10 single point with independent-particle optics (10 atoms, 32 k-points, 16-point k-mesh for the optics, 144 bands, k·p interpolation between the k-points): 93 s on 4 vCPUs (Intel Xeon).", "r²SCAN+rVV10 single point with independent-particle optics (10 atoms, 32 k-points, 1 k-point for the optics, 29 empty bands): 78 s on 4 vCPUs (Intel Xeon).", "Together these used 30 vCPU-minutes."]}}